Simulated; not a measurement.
{"molecule": "SiMe2F(NHSiMe3)", "what": "The cross section and rate for the ionisation of fluorodimethyl(trimethylsilylamino)silane by electrons, with its polarisability, in the gas", "formula": "C5H16FNSi2", "ligands": {"Me": "methyl", "NHSiMe3": "trimethylsilylamido"}, "about": "Each species is calculated as one molecule in vacuum, in its lowest form found. Molecules are chosen to fill series, and some have never been made.", "method": {"structure": "The lowest form found of the neutral, a singlet, from starts that the learned potential OrbMol-v2 proposed. It was relaxed in ωB97X-D3(BJ), in PySCF.", "cross_section": "The binary-encounter-Bethe (BEB) model of Kim and Rudd (Phys. Rev. A 50, 3954), a formula with no fitted constant, on the binding and kinetic energies of Hartree–Fock orbitals from PySCF 2.15.1. Those are in def2-TZVP. The level with the largest share (97%) of the orbital that ωB97X-D3(BJ)'s ion lacks is moved to ωB97M-V's vertical ionisation energy, as is any that lies above that, and the others keep Hartree–Fock's energies, which are often too deep. The rates depend strongly on those levels, so they're rougher than the peak. It's the total over all the ions that a collision gives, but leaves out excitation followed by autoionisation. Orbitals of like energies are listed together. Atoms beyond Ne have that basis uncontracted, and SBKJC core potentials, after Huo and Kim (Chem. Phys. Lett. 319, 576). Ionisation from those cores is left out.", "on_G₀W₀'s_levels": "The same sum, on ωB97X-D3(BJ)'s orbitals in that basis, with their binding energies from PySCF's G₀W₀ (density-fitted, by analytic continuation), and with no level moved. Each estimates a band of the photoelectron spectrum, without spin–orbit coupling, though beyond about 20 eV a real band often breaks up into satellites. Levels that DFT puts deeper than 40 eV only keep DFT's energies, and are marked so. A level's make-up is Löwdin's, in the free atoms' orbitals.", "dipole_and_polarisability": "ωB97M-V without its VV10 term, in PySCF, with all electrons in x2c-TZVPPall and diffuse functions. The polarisability is the electronic part alone, from the dipole in small static fields."}, "checks_against_measurements": ["On 13 measured peak cross sections of main-group molecules (etchants, CO2 and halides of Si, Ga, Ge and Sn), BEB on Hartree–Fock's levels is off by a mean of 1.54 Å² (20.6%), and it misses the limits that were set beforehand (20% in values, 50% in their differences, and 85% of those with the right sign). Its mean signed error is -9.8%, and its largest is 3.71 Å². Its differences between related molecules are 38% off, and 10 of the 11 that are clearly not zero have the right sign. On those 13, BEB on G₀W₀'s levels is off by 22.7%, and misses the limits too. On 7 more (alcohols, oxides of nitrogen and C2H2), which are too few to judge, the two are off by 12.5% and 20.6%, or 16.1% and 19.5% with a rough value for SiMe4.", "The rates, and the cross sections away from the peak, aren't checked.", "On 240 measured photoelectron bands up to 20 eV, of 50 small closed-shell molecules with no metal (matched in order), G₀W₀ is off by a mean of 0.24 eV (1.6%) and at most 1.0 eV, which passes the limit of 3% that was set beforehand. On 58 measured first bands of closed shells, many with heavy atoms, G₀W₀ is off by a mean of 0.15 eV (1.3%) and at most 0.5 eV, which passes the limit of 3% that was set beforehand. Radicals' aren't checked.", "On 16 measured polarisabilities (of hydrides, halides, three metallocenes and OsO4), ωB97M-V is off by a mean of 0.31 Å³ (3.6%), which passes the limit of 6% that was set beforehand, as do its trends. It had no case like this one, so this counts as unchecked."], "vertical_ionisation_energy_eV": {"ωB97M-V": 9.35, "PBE0-D3(BJ)": 9.04, "r²SCAN-D4": 8.86, "B2GP-PLYP-D3(BJ)": 9.4, "CCSD(T)": 9.48}, "Hartree–Fock_orbitals_[binding_eV,kinetic_eV,electrons]": [[10.7, 38.0, 2, "moved to the ionisation energy"], [11.8, 31.1, 4], [12.3, 31.6, 2], [13.0, 35.4, 2], [14.2, 31.1, 2], [14.5, 27.0, 6], [14.8, 27.5, 4], [15.2, 25.6, 6], [15.6, 24.5, 4], [17.0, 58.3, 2], [17.3, 72.9, 2], [17.7, 58.2, 2], [18.1, 29.8, 2], [19.7, 59.1, 2], [25.1, 33.0, 6], [26.1, 30.5, 4], [30.7, 45.9, 2], [42.3, 102.4, 2], [304.8, 435.9, 10], [422.3, 601.8, 2], [714.4, 1013.4, 2]], "BEB_cross_section_Å²": {"10 eV": 0.089, "12 eV": 0.413, "15 eV": 1.85, "20 eV": 6.91, "30 eV": 14.6, "50 eV": 21.2, "70 eV": 22.7, "100 eV": 22.2, "200 eV": 17.8, "500 eV": 10.4, "1000 eV": 6.34}, "its_peak": {"eV": 76, "Å²": 22.8}, "BEB_rate_coefficient_for_Maxwellian_electrons_m³_per_s": {"kT = 2 eV": {"value": 3.4e-16, "with_the_methods'_highest_and_lowest_ionisation_energies": [3.3e-16, 4e-16]}, "kT = 3 eV": {"value": 3.2e-15, "with_the_methods'_highest_and_lowest_ionisation_energies": [3.1e-15, 3.5e-15]}, "kT = 5 eV": {"value": 2.4e-14, "with_the_methods'_highest_and_lowest_ionisation_energies": [2.4e-14, 2.5e-14]}, "kT = 10 eV": {"value": 1.4e-13, "with_the_methods'_highest_and_lowest_ionisation_energies": [1.4e-13, 1.4e-13]}}, "on_G₀W₀'s_levels": {"G₀W₀_levels_[binding_eV,kinetic_eV,electrons,make-up]": [[9.7, 40.4, 2, "59% N 2p, 27% C 2p"], [10.9, 31.5, 2, "66% C 2p"], [11.1, 35.3, 2, "64% C 2p"], [11.4, 31.6, 2, "47% C 2p, 23% N 2p"], [12.0, 39.5, 2, "38% C 2p, 29% N 2p"], [13.3, 38.7, 2, "45% C 2p"], [13.6, 28.6, 4, "56% C 2p, 38% H 1s"], [13.9, 30.0, 4, "55% C 2p, 36% H 1s"], [13.9, 34.6, 2, "50% C 2p, 34% H 1s"], [14.2, 33.6, 2, "52% C 2p, 31% H 1s"], [14.4, 27.6, 4, "55% C 2p, 32% H 1s"], [14.6, 33.1, 2, "50% C 2p, 28% H 1s"], [14.8, 38.0, 2, "42% C 2p, 24% F 2p"], [15.1, 45.4, 2, "38% F 2p, 34% C 2p"], [15.2, 52.9, 2, "50% F 2p, 26% C 2p"], [15.9, 48.6, 2, "36% F 2p, 24% N 2p"], [16.6, 27.9, 2, "41% N 2p, 22% C 2p"], [17.7, 46.9, 2, "37% F 2p, 20% N 2p"], [22.1, 33.8, 6, "51% C 2s, 37% H 1s"], [22.9, 31.1, 4, "48% C 2s, 33% H 1s"], [26.1, 45.8, 2, "58% N 2s"], [36.2, 102.5, 2, "86% F 2s"], [278.9, 435.5, 10, "99% C 1s", "DFT's"], [391.1, 601.3, 2, "100% N 1s", "DFT's"], [672.7, 1012.8, 2, "100% F 1s", "DFT's"]], "BEB_cross_section_Å²": {"10 eV": 0.0377, "12 eV": 0.554, "15 eV": 2.69, "20 eV": 8.53, "30 eV": 17.0, "50 eV": 23.9, "70 eV": 25.3, "100 eV": 24.7, "200 eV": 19.6, "500 eV": 11.5, "1000 eV": 6.94}, "its_peak": {"eV": 74, "Å²": 25.4}, "BEB_rate_coefficient_for_Maxwellian_electrons_m³_per_s": {"kT = 2 eV": 4.2e-16, "kT = 3 eV": 4e-15, "kT = 5 eV": 3e-14, "kT = 10 eV": 1.7e-13}, "agreement": "Its first level, at 9.68 eV, is 4% above ωB97M-V's vertical ionisation energy. Its peak is 12% above that on Hartree–Fock's levels, and its rate at kT = 3 eV is 26% above theirs."}, "in_ωB97M-V": {"dipole_moment_D": 1.75, "mean_polarisability_Å³": 17.6}, "atoms_in_ωB97X-D3(BJ)_Å": "Si 0.000 0.000 0.000; C 1.028 0.026 -1.548; H 0.929 0.993 -2.065; H 2.095 -0.121 -1.315; H 0.716 -0.770 -2.243; C -1.811 0.267 -0.321; H -1.972 1.232 -0.826; H -2.390 0.281 0.615; H -2.217 -0.532 -0.962; F 0.478 1.270 0.885; C 0.443 -3.360 3.047; Si -0.646 -2.098 2.199; C -1.088 -0.723 3.386; C -2.216 -2.922 1.604; N 0.261 -1.456 0.856; H 0.727 -4.172 2.357; H -0.082 -3.818 3.900; H 1.367 -2.897 3.431; H -0.180 -0.232 3.770; H -1.661 -1.113 4.242; H -1.701 0.054 2.901; H -1.989 -3.745 0.907; H -2.786 -3.340 2.450; H -2.870 -2.209 1.079; H 1.154 -1.901 0.695", "run_times": ["ωB97X-D3(BJ) relaxations of a neutral species, with its vibrations, and its single points in four functionals and with spin–orbit coupling, and its ions at that structure, its Hartree–Fock orbitals and its dipole in small fields, in PySCF (25 atoms): 1,615 s on 8 vCPUs (Intel Xeon).", "ωB97X-D3(BJ) single points of a neutral and its cation, with the neutral's Hartree–Fock orbitals and G0W0 levels, in PySCF (25 atoms): 139 s on 8 vCPUs (AMD EPYC)."]}